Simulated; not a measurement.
{"formula": "Li3FeV(PO4)2(OH)2", "space_group": "P1", "property": "refractive index and optical absorption", "method": {"name": "r²SCAN+U by independent particles, moved to HSE06's gap, without excitons, local fields, phonons or spin–orbit coupling", "program": "dft", "known_error": "We have no test on magnets, and in our tests on 54 other crystals with direct gaps over 1.2 eV, it missed the refractive index measured below the gap by 3% on average."}, "notes": ["In a magnet one shift for all transitions is crude, and those within an ion's own shell, which colour many such crystals, are missing.", "HSE06 can hold up moments and open a false gap in a compound that is really a metal, as many with one d electron or a mixed valence are.", "The onsets share the error of HSE06's gap. In our tests on 44 magnetic insulators of 3d metals, HSE06 missed the measured gap, mostly an edge of absorption, by 0.7 eV on average, and was usually too wide.", "The remaining notes are on the crystal's structure and ground state.", "In our tests on oxides, the gap in r²SCAN with a U missed measured ones by 0.5 eV on average, and was about as often too wide as too narrow.", "r²SCAN+U can choose the wrong magnetic order, or give one to a crystal that really has none."], "caution": "Some of these results are doubtful; see the notes after them.", "structure": {"cell": {"a": 5.183, "b": 5.38, "c": 7.464, "alpha": 106.89, "beta": 109.01, "gamma": 95.69}, "sites": [["Li", "1a", 0, 0, 0], ["Li", "1a", 0.2231, 0.2331, 0.8169], ["Li", "1a", 0.5335, 0.8109, 0.5297], ["Fe", "1a", 0.7374, 0.3953, 0.669], ["V", "1a", 0.7358, 0.3924, 0.1778], ["H", "1a", 0.0757, 0.4777, 0.0415], ["H", "1a", 0.3858, 0.3504, 0.3309], ["P", "1a", 0.059, 0.012, 0.431], ["P", "1a", 0.4143, 0.7538, 0.8963], ["O", "1a", -0.0029, 0.1571, 0.2746], ["O", "1a", 0.0519, 0.7204, 0.3248], ["O", "1a", 0.1283, 0.6225, 0.734], ["O", "1a", 0.3564, 0.1309, 0.5927], ["O", "1a", 0.4049, 0.0445, 0.0081], ["O", "1a", 0.4733, 0.5868, 0.0378], ["O", "1a", 0.5757, 0.4543, 0.3859], ["O", "1a", 0.6459, 0.7586, 0.8088], ["O", "1a", 0.8574, 0.0463, 0.544], ["O", "1a", 0.9115, 0.3343, 0.9642]], "relaxed_in": "r²SCAN+U (U = 2.5 eV on Fe and 1 eV on V)", "starting_structure": "a calculated one from the Alexandria database"}, "values": {"refractive_index_at_long_wavelengths": 1.72, "electronic_permittivity": 2.96, "refractive_index_at_589_nm": 1.75, "refractive_index_at_589_nm_by_polarisation": {"at 37° from b": 1.71, "at 36° from a": 1.74, "at 14° from c": 1.81}, "birefringence_at_long_wavelengths": 0.065, "birefringence_at_589_nm": 0.094, "abbe_number": null, "onset_of_direct_absorption_at_1_per_μm_eV": 3.43, "onset_above_band_gap_eV": 1.24, "onset_of_direct_absorption_at_10_per_μm_eV": 3.47, "direct_absorption_at_589_nm_per_μm": 0, "efficiency_of_an_ideal_solar_cell_0.5_μm_thick_by_direct_absorption_percent": 2.6}, "ground_state": {"method": "r²SCAN+U", "program": "dft", "energy_above_hull_meV_per_atom": 38, "magnetic_order": "antiferromagnetic"}, "notes_on_the_results": {"notes": ["Every transition is moved up by 0.90 eV, which makes the least direct gap 2.19 eV, as in HSE06. That is also its band gap, to within 0.02 eV.", "The transition across r²SCAN+U's least direct gap is forbidden or nearly so: its Kane energy 2|p|²/m is under 0.01 eV. No transition at that point up to 3.0 eV higher has a mean Kane energy of 1 eV.", "Direct absorption that is under 1 per μm, but can still matter in a thick piece, begins at the least direct gap of 2.19 eV.", "Some polarisation reaches 1 per μm at 2.82 eV, but from 3.05 to 3.41 eV none does, and only at 4.73 eV do they all. The first polarisation lies at 15° from c and the last at 49° from b, 89° apart. In between, the strongest absorption falls back to 0.00 per μm, at 3.20 eV.", "Up to 9 eV, the mean ε₂, smoothed by 0.1 eV, has peaks of 0.82 at 3.5 eV, 0.53 at 5.5 eV and 1.7 at 8.0 eV.", "The mean index rises by 0.0238 from 656 to 486 nm, for an Abbe number of 31.7, which doesn't count, since the crystal absorbs at or near those wavelengths.", "Sunlight (AM1.5G) offers 10.9 mA/cm² above the band gap of 2.18 eV, of which a film 500 nm thick on a mirror, with no reflection at its front, absorbs 1.5. With only the radiative loss of a perfect absorber with that gap, a film's efficiency would be 2.6%.", "A weaker band lies below the main absorption, and the onset at 1 per μm may be either's."]}, "run_times": {"this_property": ["HSE06 single point with band energies (38 atoms, 3×3×3 k-mesh, bands at 7 k-points, spin-polarised): 4.4 min on 16 vCPUs (Intel Xeon).", "r²SCAN+U single point with independent-particle optics (38 atoms, 120 k-points, 60-point k-mesh for the optics, 221 bands, k·p interpolation between the k-points, spin-polarised): 3.9 min on 16 vCPUs (Intel Xeon).", "r²SCAN+U single point with independent-particle optics (38 atoms, 120 k-points, 1 k-point for the optics, 66 empty bands, spin-polarised): 6.4 min on 16 vCPUs (Intel Xeon).", "Together these used 3.9 vCPU-hours."]}}